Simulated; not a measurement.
{"formula": "Mg3Ta2O8", "space_group": "Cmce", "property": "electronic permittivity and Born charges", "method": {"name": "HSE06 perturbation theory, with the ions held, on the structure from r²SCAN", "program": "dft", "known_error": "In our tests of HSE06 on 19 crystals without moments, the electronic permittivity was typically 2% from the measured one, and at worst 35% too low."}, "notes": ["The indices and the reflectance, at normal incidence, hold well below the gap and above the vibrations, and the polarisability is by Clausius and Mossotti's relation. A single permittivity is a mean over directions, and the single index and the reflectance follow from the mean electronic permittivity. The principal indices are listed lowest first, and the birefringence is their spread.", "Tensors have x along a and y in the plane of a and b, and a Born tensor is that of the atom at its site's listed position, with a row for each direction of the field. An element's sites are numbered in the structure's order.", "The structure's stability wasn't tested in HSE06.", "The values leave out spin–orbit coupling.", "The remaining notes are on the crystal's structure and ground state.", "In a wide-gap oxide of Ti, V, Nb, Ta, Mo or W, the gap in r²SCAN is typically 0 to 15% below the measured edge of absorption, by our tests."], "caution": "The crystal's structure or ground state is in some doubt; see the notes after the results.", "values": {"electronic_permittivity": 3.19, "refractive_index": 1.79, "principal_refractive_indices": [1.782, 1.784, 1.792], "birefringence": 0.01, "reflectance_below_the_gap": 0.08, "electronic_polarisability_Å3_per_formula_unit": 15.7, "electronic_permittivity_tensor": [[3.18, 0, 0], [0, 3.18, 0], [0, 0, 3.21]], "born_charges_e": [{"site": "Mg1", "mean": 2.38, "tensor": [[2.89, 0, 0], [0, 1.93, -0.3], [0, -0.5, 2.32]]}, {"site": "Mg2", "mean": 2.37, "tensor": [[2.05, 0, -0.47], [0, 2.65, 0], [0.02, 0, 2.4]]}, {"site": "Ta", "mean": 4.04, "tensor": [[3.92, 0, 0], [0, 4.06, 0.11], [0, 0.16, 4.13]]}, {"site": "O1", "mean": -2.0, "tensor": [[-1.47, 0, 0], [0, -2.37, 0.77], [0, 0.94, -2.14]]}, {"site": "O2", "mean": -1.91, "tensor": [[-1.37, 0, 0], [0, -2.74, 0.81], [0, 0.96, -1.62]]}, {"site": "O3", "mean": -1.84, "tensor": [[-2.29, 0.13, 0.87], [0.16, -1.28, -0.02], [0.79, -0.16, -1.96]]}]}, "structure": {"cell": {"a": 6.126, "b": 11.873, "c": 8.571}, "sites": [["Mg", "4a", 0, 0, 0], ["Mg", "8e", 0.25, 0.1309, 0.25], ["Ta", "8f", 0, 0.1246, 0.6175], ["O", "8f", 0, 0.0003, 0.2428], ["O", "8f", 0, 0.2431, 0.232], ["O", "16g", 0.2421, 0.116, 0.4913]], "relaxed_in": "r²SCAN", "starting_structure": "a guess, made by putting other elements into another crystal's structure, and relaxing or resizing it with learned potentials"}, "ground_state": {"method": "r²SCAN", "program": "dft", "energy_above_hull_meV_per_atom": 77, "magnetic_order": "none"}, "notes_on_the_results": {"notes": ["The remaining notes are on the crystal's structure and ground state.", "Another structure of this formula, one built by analogy with a form of Zn₃Ta₂O₈, in space group C2/c, lies 20 meV per atom below the crystal."]}, "run_times": {"this_property": ["HSE06 single point (26 atoms, 12 k-points): 19 s on 16 vCPUs (AMD EPYC).", "HSE06 DFPT permittivity and Born charges with their ground state (26 atoms, 12 k-points): 8.1 min on 16 vCPUs (AMD EPYC).", "Together these used 2.2 vCPU-hours."]}}